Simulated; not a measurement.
{"formula": "Sr2BN2F", "space_group": "Pnma", "property": "point defect", "of": {"defect": "F vacancy"}, "method": {"name": "HSE06 supercell at one k-point, with the atoms held where r²SCAN left them after a search in PBEsol, and corrected for its size", "program": "VASP 6.6.1, with our DFT code for the band gap and the permittivities, and pydefect 0.10.1 for the correction", "known_error": "Seven anion vacancies' levels were 0.5 eV from measured ones on average."}, "notes": ["Charges from +1 to −1 were calculated, in a supercell of 72 atoms whose images lie 9.9 Å apart. There, at one mean-value k-point, away from Γ, VASP relaxed six defect structures with PBEsol, and then, with r²SCAN, the best at each charge that the defect held. A relaxation stops, often at its first step in the second functional, once it is predicted to gain under 4 meV more in the first or 8 meV in the second, and that gain is counted. One that runs out of steps may have up to 50 meV left. The size correction (after Kumagai and Oba) uses a static permittivity of 9.4 to 10.4 by axis.", "The remaining notes are on the crystal's structure and ground state.", "The gap in r²SCAN is typically 20 to 30% too narrow, by our tests."], "caution": "Some of these results are doubtful; see the notes after them.", "structure": {"cell": {"a": 9.865, "b": 3.908, "c": 10.197}, "sites": [["Sr", "4c", 0.0262, 0.25, 0.1616], ["Sr", "4c", 0.1767, 0.25, 0.5201], ["B", "4c", 0.2289, 0.25, 0.8276], ["N", "4c", 0.1472, 0.25, 0.9337], ["N", "4c", 0.3173, 0.25, 0.7293], ["F", "4c", 0.4538, 0.25, 0.1005]], "relaxed_in": "r²SCAN", "starting_structure": "a measured one from the Crystallography Open Database"}, "values": {"host_band_gap_eV": 3.74, "stable_charges": [1, 0, -1], "transition_levels": [{"charges": "+1/0", "above_valence_band_eV": 2.34, "below_conduction_band_eV": 1.4}, {"charges": "0/-1", "above_valence_band_eV": 3.51, "below_conduction_band_eV": 0.23}]}, "ground_state": {"method": "r²SCAN", "program": "our DFT code", "energy_above_hull_meV_per_atom": 0, "magnetic_order": "none"}, "notes_on_the_results": {"notes": ["VASP then ran HSE06 on three of the defect's structures and on the perfect cell, with the atoms held. Those are the states that were stable in r²SCAN or might become so, and the hybrid hasn't tested any other charge. The valence-band top is the perfect cell's highest level, moved by r²SCAN's step from its k-point to the true top, and the gap of 3.7 eV is HSE06's by our DFT code.", "As the Fermi level rises through the gap, the defect's charge goes from +1 to 0, then −1. (+1/0) lies 2.34 eV above the valence-band top and 1.40 eV below the conduction-band bottom. (0/−1) lies 3.51 eV above the valence-band top and 0.23 eV below the conduction-band bottom.", "Counting from the valence-band top, the study from r²SCAN's energies, in the same gap, has (+1/0) at 2.24 eV; (0/−1) at 3.56 eV.", "At a charge of +1, its 4 nearest Sr (at first 2.48 to 2.53 Å away) move about 0.15 Å outwards, and its 2 nearest F (at first 2.97 Å away) move about 0.2 Å inwards. At a charge of 0, with one unpaired electron and 66% of the atoms' spin on four Sr, its 4 nearest Sr (at first 2.48 to 2.53 Å away) move about 0.05 Å outwards, and its 2 nearest F (at first 2.97 Å away) move by under 0.05 Å on average. At a charge of −1, its 4 nearest Sr (at first 2.48 to 2.53 Å away) move by under 0.05 Å on average, and its 2 nearest F (at first 2.97 Å away) move about 0.05 Å outwards.", "HSE06 often makes so wide a gap too narrow, by a few tenths of an eV or, in the widest, by over 2 eV, so levels may lie further from one edge or both than is given, and one just inside the true gap may be missed."]}, "run_times": {"this_property": ["Our DFT code, r²SCAN single point (24 atoms, 24 k-points): 14 s on 4 vCPUs (AMD EPYC).", "Our DFT code, HSE06 single point (24 atoms, 12 k-points): 58 s on 16 vCPUs (AMD EPYC).", "Our DFT code, r²SCAN single point with band energies (24 atoms, 48 k-points, bands at 4 k-points): 24 s on 4 vCPUs (AMD EPYC).", "Our DFT code, r²SCAN DFPT Γ-point phonons, permittivity and Born charges with their ground state (24 atoms, 24 k-points, further k-points of its own for the field's response): 51 s on 16 vCPUs (AMD EPYC).", "pydefect, finite-size charge corrections, 8 runs: 2 to 4 s each on 4 vCPUs, summing to 20 s.", "Its runs, timed or not, include those on the perfect crystal, and the semilocal search for the defect's structures."]}}